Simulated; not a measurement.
{"formula": "CaRu2As2", "space_group": "I4/mmm", "property": "vacancy", "of": {"defect": "As vacancy", "charge": 0}, "method": {"name": "r²SCAN supercell, relaxed in a fixed cell", "program": "dft", "known_error": "In 25 pure metals the vacancy's energy was 0.3 eV from the measured one on average and up to 1.1 eV off; no alloy or metallic compound was checked, and of magnetic compounds only two oxides, whose O vacancies were 0.3 and 0.9 eV too high."}, "notes": ["It is in a supercell of 50 atoms that repeats every 9.3 Å.", "In the compound the chemical potential of As is at most its element's, and wherever it is lower, the vacancy costs less by as much."], "structure": {"cell": {"a": 4.179, "c": 10.365}, "sites": [["Ca", "2a", 0, 0, 0], ["Ru", "4d", 0, 0.5, 0.25], ["As", "4e", 0, 0, 0.3664]], "relaxed_in": "r²SCAN", "starting_structure": "a calculated one from the Materials Project"}, "values": {"formation_energy_with_its_atom_put_in_its_element_eV": 4.18, "the_same_with_no_atom_moved_eV": 4.46, "element_as": "black As (space group Cmce, not its usual form)", "change_of_net_moment_muB": 0.0}, "ground_state": {"method": "r²SCAN", "program": "dft", "energy_above_hull_meV_per_atom": 0, "magnetic_order": "none"}, "notes_on_the_results": {"notes": ["Relaxing moves the nearest atoms: 4 Ru by 0.03 Å outwards; 1 As by 0.08 Å inwards.", "A learned potential (PET-OMat) gave DFT its first guess, and found no other low minimum by pushing the atoms around this vacancy."]}, "run_times": {"this_property": ["The learned potential PET-OMat, relaxations of a supercell with a vacancy (49 atoms, 1 defect position): 28 s on 16 vCPUs (AMD EPYC).", "r²SCAN relaxation in a fixed cell, 2 runs (18 k-points): 42 s (50 atoms, 4 steps) and 64 s (49 atoms, 5 steps) on 16 vCPUs (AMD EPYC).", "r²SCAN single point, 4 runs (49 atoms): from 36 s (18 k-points) to 4.7 min (180 k-points) on 16 vCPUs (AMD EPYC), summing to 8.0 min.", "r²SCAN single point, 2 runs (5 atoms): 10 s (180 k-points) and 47 s (1,800 k-points) on 4 vCPUs (AMD EPYC).", "Together these used 2.8 vCPU-hours.", "Its runs, timed or not, include those on the perfect crystal, but not any shared ones behind its element's energy."]}}